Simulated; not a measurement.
{"formula": "Cs2LiScCl6", "space_group": "R-3m", "property": "point defect", "of": {"defect": "interstitial Li"}, "method": {"name": "HSE06 supercell at one k-point, with the atoms held where r²SCAN+rVV10 left them after a search in PBEsol, and corrected for its size", "program": "VASP 6.6.1, with our DFT code for the band gap and the permittivities, and pydefect 0.10.1 for the correction"}, "notes": ["Charges from +1 to −1 were calculated, in a supercell of 60 atoms whose images lie 12.5 Å apart. There, at one mean-value k-point, away from Γ, VASP relaxed six defect structures with PBEsol, and then, with r²SCAN+rVV10, the best at each charge that the defect held. A relaxation stops, often at its first step in the second functional, once it is predicted to gain under 4 meV more in the first or 8 meV in the second, and that gain is counted. One that runs out of steps may have up to 50 meV left. The size correction (after Kumagai and Oba) uses a static permittivity of 7.4 to 8.5 by axis.", "Only its likeliest places were calculated, so a lower one may have been missed. Only the nearest neighbours are listed, so longer bonds may be left out.", "The remaining notes are on the crystal's structure and ground state.", "The gap of a halide in r²SCAN+rVV10 is typically 25 to 35% too narrow, by our tests."], "caution": "Some of these results are doubtful; see the notes after them.", "values": {"host_band_gap_eV": 5.41, "stable_charges": [1, 0], "further_charges_may_be_stable": true, "transition_levels": [{"charges": "+1/0", "above_valence_band_eV": null, "below_conduction_band_eV": null}]}, "structure": {"cell": {"a": 7.224, "c": 35.647}, "sites": [["Cs", "6c", 0, 0, 0.1261], ["Cs", "6c", 0, 0, 0.2893], ["Li", "6c", 0, 0, 0.4109], ["Sc", "3a", 0, 0, 0], ["Sc", "3b", 0, 0, 0.5], ["Cl", "18h", 0.1588, 0.8412, 0.4583], ["Cl", "18h", 0.1627, 0.8373, 0.0401]], "relaxed_in": "r²SCAN+rVV10", "starting_structure": "a measured one from the Crystallography Open Database"}, "ground_state": {"method": "r²SCAN+rVV10", "program": "our DFT code", "energy_above_hull_meV_per_atom": 0, "magnetic_order": "none"}, "notes_on_the_results": {"notes": ["VASP then ran HSE06 on two of the defect's structures and on the perfect cell, with the atoms held. Those are the states that were stable in r²SCAN or might become so, and the hybrid hasn't tested any other charge. The valence-band top is the perfect cell's highest level, moved by r²SCAN's step from its k-point to the true top, and the gap of 5.4 eV is HSE06's by our DFT code.", "As the Fermi level rises through the gap, the defect's charge goes from +1 to 0. (+1/0) isn't settled: at a charge of 0, the study in r²SCAN, with self-interaction taken out, traps its electron, and the hybrid binds it less than that study does, and by under 0.6 eV if at all, on a structure from that study. It isn't known whether the defect can turn negative.", "Counting from the valence-band top, the study from r²SCAN+rVV10's energies, in the same gap, has (+1/0) at 4.03 eV. That study's energy at a charge of 0 isn't plain r²SCAN's, whose self-interaction tends to spread a carrier. The trapped electron's energy is taken from its orbital, as calculated in the same structure without that carrier.", "At a charge of +1, it has 4 Cl at 2.40 Å.", "With self-interaction taken out, the study in r²SCAN traps an electron 1.38 eV from the conduction-band bottom, at a charge of 0. Methods can differ by half an eV or more on such a carrier, even on one structure.", "These further numbers aren't settled. A state at a charge of 0 isn't counted, since a carrier is bound less than in r²SCAN with its self-interaction taken out. If it is counted, then by HSE06's own states, at +1 and 0, (+1/0) lies 0.57 eV below the conduction-band bottom.", "No starting structure put a second electron into the first one's distortion, so a state with two may lie lower than any here, which would deepen its level or add one.", "HSE06 often makes so wide a gap too narrow, by a few tenths of an eV or, in the widest, by over 2 eV, so levels may lie further from one edge or both than is given, and one just inside the true gap may be missed."], "on_the_method": {"known_error": "This sort of defect wasn't checked systematically, but donors' levels deeper than 0.1 eV were 0.3 eV from measured ones on average, and anion vacancies' 0.5 eV."}}, "run_times": {"this_property": ["Our DFT code, r²SCAN single point, 2 runs (20 atoms): 8 s (25 k-points) and 22 s (108 k-points) on 4 vCPUs (AMD EPYC).", "Our DFT code, r²SCAN single point with band energies (20 atoms, 25 k-points, bands at 26 k-points): 11 s on 16 vCPUs (AMD EPYC).", "Our DFT code, r²SCAN single point with band energies (20 atoms, 25 k-points, bands at 3 k-points): 10 s on 4 vCPUs (AMD EPYC).", "Our DFT code, HSE06 single point (20 atoms, 16 k-points): 31 s on 16 vCPUs (AMD EPYC).", "Our DFT code, r²SCAN single point with band energies (20 atoms, 32 k-points, bands at 4 k-points): 24 s on 4 vCPUs (Intel Xeon).", "Our DFT code, r²SCAN DFPT Γ-point phonons, permittivity and Born charges with their ground state (20 atoms, 25 k-points, further k-points of its own for the field's response): 31 s on 16 vCPUs (AMD EPYC).", "pydefect, finite-size charge corrections, 12 runs: 2 to 3 s each on 4 vCPUs (AMD EPYC), summing to 31 s.", "Its runs, timed or not, include those on the perfect crystal, and the semilocal search for the defect's structures."]}}